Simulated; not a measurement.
{"formula": "Cs3Bi2Cl9", "space_group": "P-3m1", "property": "lattice thermal conductivity", "of": {"temperature_K": 600}, "method": {"name": "the phonons' Boltzmann equation by relaxation times, with three-phonon and isotope scattering, and wave-like tunnelling between branches, on forces from r²SCAN+rVV10", "program": "The DFT code and phono3py 4.13, with our own scripts for the force constants", "known_error": "In our tests near 300 K, some in PBEsol, crystals that were too anharmonic for this method or had imaginary modes came out at 0.3 to 4 times the measured value."}, "notes": ["The crystal is taken as perfectly ordered, and any mixing of its elements on one kind of site, as in a solid solution, would usually lower the conductivity, and greatly if their masses differ widely.", "An element's sites are numbered in the order in which the structure lists them.", "The vibrations are calculated without spin–orbit coupling, which can shift them with such heavy atoms.", "The remaining notes are on the crystal's structure and ground state.", "Without spin–orbit coupling, the gap in r²SCAN+rVV10 of a compound of Pb, Bi or Po can be far wider than the real one, as it is in PbTe and Bi₂Te₃.", "With spin–orbit coupling a gap in r²SCAN+rVV10 is usually too narrow, so it needn't be nearer the real one than the gap without."], "caution": "Some of these results are doubtful; see the notes after them.", "values": {"conductivity_W_per_m_K": null}, "structure": {"cell": {"a": 7.546, "c": 9.373}, "sites": [["Cs", "1a", 0, 0, 0], ["Cs", "2d", "1/3", "2/3", 0.339], ["Bi", "2d", "1/3", "2/3", 0.8084], ["Cl", "3e", 0.5, 0, 0], ["Cl", "6i", 0.1663, 0.8337, 0.661]], "relaxed_in": "r²SCAN+rVV10", "starting_structure": "a calculated one from the Materials Project"}, "ground_state": {"method": "r²SCAN+rVV10", "program": "dft", "energy_above_hull_meV_per_atom": 0, "magnetic_order": "none"}, "notes_on_the_results": {"notes": ["The conductivity isn't settled, since the fitted force constants give imaginary phonons, among them one of 4i cm⁻¹ at A (in the Brillouin zone of P-3m1), with 84% of its kinetic energy on Cl (62% on Cl1 and 21% on Cl2) and 11% on Cs, which may be the fit's error or a real instability.", "With the imaginary modes simply left out, phono3py gives 0.19 W/(m K) at 600 K, as a mean over directions, with principal values from 0.19 to 0.20. That is by relaxation times and tunnelling, and without four-phonon scattering. It may be far off, and counts as no value. In our test in DFT, five real crystals with modes of up to 110i cm⁻¹ came out at 0.3 to 1.9 times their measured conductivities.", "Its harmonic spectrum, by frozen waves, leaves it unsettled whether any mode is imaginary. The lowest came out at 4i cm⁻¹ at A.", "The remaining notes are on the crystal's structure and ground state.", "The crystal's relaxation began in space group P321 with 14 atoms in the primitive cell, and ended within 0.03 Å of the higher symmetry of space group P-3m1."]}, "run_times": {"this_property": ["Drawing of randomly displaced supercells: 1 s on 4 vCPUs (Intel Xeon).", "r²SCAN+rVV10 single point, 74 runs: from 7 s (56 atoms, 2 k-points) to 30 s (70 atoms, 6 k-points) on 16 vCPUs (AMD EPYC), summing to 14 min.", "r²SCAN+rVV10 single point, 16 runs: from 11 s (42 atoms, 1 k-point) to 22 s (56 atoms, 1 k-point) on 4 vCPUs (AMD EPYC), summing to 4.3 min.", "r²SCAN DFPT permittivity and Born charges with their ground state (14 atoms, 18 k-points, further k-points of its own for the field's response): 18 s on 16 vCPUs (AMD EPYC).", "phono3py, harmonic phonons, after a fit of force constants to given forces (14 atoms, 567 q-points): 31 s on 16 vCPUs (AMD EPYC).", "phono3py, phonon Boltzmann transport by relaxation times with three-phonon scattering, after a fit of force constants to given forces (14 atoms, 567 q-points): 2.5 min on 16 vCPUs (AMD EPYC).", "Together these used 4.9 vCPU-hours."]}}